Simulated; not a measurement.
{"title": "The resistivity that Cu2Al3's own point defects add", "method": "Plane-wave PAW DFT, at 570 eV with a Fermi–Dirac smearing of 0.1 eV. In a small cell of 90 sites, r²SCAN relaxed each defect from one or more shaken starts with no symmetry, and the lowest end was searched for lower electronic and magnetic states in each functional but LAK, which is run without spin, and only where r²SCAN finds no moment. A moment that gains under 0.01 eV is dropped. That form, and up to two within 0.2 eV of it, were then relaxed with their symmetry held in a large cell of 180 sites at the crystal's own lattice, which chose between them. The resistivity is that of a lone defect in the infinite metal, to all orders in the large cell's self-consistent potential (on 3×3×3 k-points), and is averaged over its equivalent sites and orientations. One at.% is one defect for each 100 of the crystal's atoms. PBEsol, RPBE and LAK take the same structure, scaled to their own volume of the crystal. It's the cold, dilute limit, with no phonons, clusters or Kondo effect, and with no spin–orbit coupling unless that is named.", "our tests": "In our r²SCAN tests on about ten symmetric defects in six good metals, a denser mesh or a smearing of 0.04 eV changed the resistivity by at most 2%, and a cell of half the size by at most 4% (or 5% for one very weak scatterer). On 28 impurities' places, about twice as many fresh starts of the same kinds found nothing lower by more than about 0.01 eV, but other kinds of start often did. The functionals' spread is no bound on the error.", "lab check": "This method passed its lab check on elemental metals. The main method differed from the measured residual resistivities of 67 solutes and vacancies, in 12 elemental metals, by 30% on average, where our limit for passing is 35%. The 6 vacancies were off by a factor of 1.6 on average (5 too high), and the 12 solutes in cobalt by a factor of 1.6 on average (11 too low). The worst was a magnetic solute, too low by a factor of 4.9 in r²SCAN, but within a quarter in three other functionals. The main method differed from 6 less certain values, among them Ru's only two, by a factor of 2.3 on average. We found no measurement for Rh, Ir or a compound.", "host": {"formula": "Cu2Al3", "structure": "D513", "space group": "P-3m1 (164)", "a, b and c in r²SCAN, Å": [4.102, 4.102, 4.992]}, "defects": [{"defect": "Al between the sites", "the added resistivity in the dilute limit, in µΩ·cm per at.%, as a mean over directions": {"r²SCAN": 7.72, "PBEsol": 7.87, "RPBE": 7.33, "LAK": 7.41}, "the methods' range, as % of their mean": 7, "that resistivity along each axis, in r²SCAN": {"a": 6.31, "c": 10.6}, "that resistivity from the small cell, in r²SCAN": {"relaxed": 8.3}, "the relaxed defect, in r²SCAN": {"nearest atoms' distances from it, Å (and those of their sites in the perfect crystal)": ["6 Al at 2.64 (2.48)", "2 Al at 2.70 (2.50)", "6 Cu at 2.86 (2.92)"], "largest move of a host atom, Å": 0.2, "swelling of the crystal at a fixed number of sites, Å³, from the stress": 12.3, "Bader charge, e": 0.02, "host atoms' median Bader charges, e": {"Cu": -2.3}}, "search": {"starts": 1}}, {"defect": "Cu between the sites", "the added resistivity in the dilute limit, in µΩ·cm per at.%, as a mean over directions": {"r²SCAN": 3.81, "PBEsol": 3.74, "RPBE": 3.39, "LAK": 3.6}, "the methods' range, as % of their mean": 12, "that resistivity along each axis, in r²SCAN": {"a": 3.23, "c": 4.97}, "that resistivity from the small cell, in r²SCAN": {"relaxed": 3.84}, "the relaxed defect, in r²SCAN": {"nearest atoms' distances from it, Å (and those of their sites in the perfect crystal)": ["6 Al at 2.56 (2.48)", "2 Al at 2.58 (2.50)", "6 Cu at 2.90 (2.92)"], "largest move of a host atom, Å": 0.09, "swelling of the crystal at a fixed number of sites, Å³, from the stress": 5.1, "Bader charge, e": -1.31, "host atoms' median Bader charges, e": {"Cu": -2.29}}, "search": {"starts": 1}}, {"defect": "a vacancy on the Al site 1a", "the added resistivity in the dilute limit, in µΩ·cm per at.%, as a mean over directions": {"r²SCAN": 12.6, "PBEsol": 11.1, "RPBE": 9.84, "LAK": 12.8}, "the methods' range, as % of their mean": 26, "that resistivity along each axis, in r²SCAN": {"a": 10.8, "c": 16.1}, "that resistivity from the small cell, in r²SCAN": {"relaxed": 12.7, "with the host's atoms left on their sites": 14.1}, "the relaxed defect, in r²SCAN": {"nearest atoms' distances from the empty site, Å (and those of their sites in the perfect crystal)": ["6 Cu at 2.44 (2.50)", "6 Al at 2.91 (2.94)"], "largest move of a host atom, Å": 0.06, "swelling of the crystal at a fixed number of sites, Å³, from the stress": -6.8}, "search": {"starts": 1}, "doubts": ["Some of these results are doubtful; see the notes after them."], "notes_on_the_results": {"doubts": ["These values are the plain vacancy's, which is metastable. "]}}, {"defect": "a vacancy on the Al site 2d", "the added resistivity in the dilute limit, in µΩ·cm per at.%, as a mean over directions": {"r²SCAN": 11.9, "PBEsol": 10.1, "RPBE": 9.51, "LAK": 12.4}, "the methods' range, as % of their mean": 26, "that resistivity along each axis, in r²SCAN": {"a": 11.2, "c": 13.2}, "that resistivity from the small cell, in r²SCAN": {"relaxed": 12.4, "with the host's atoms left on their sites": 15.2}, "the relaxed defect, in r²SCAN": {"nearest atoms' distances from the empty site, Å (and those of their sites in the perfect crystal)": ["1 Cu at 2.45 (2.55)", "1 Cu at 2.56 (2.45)", "3 Al at 2.62 (2.80)", "3 Cu at 2.62 (2.55)", "3 Al at 2.85 (2.94)"], "largest move of a host atom, Å": 0.18, "swelling of the crystal at a fixed number of sites, Å³, from the stress": -5.1}, "search": {"starts": 1}, "doubts": ["Some of these results are doubtful; see the notes after them."], "notes_on_the_results": {"doubts": ["In r²SCAN it lies 0.2 eV above two separate defects, a vacancy on the Cu site and Cu on the Al site 2d, so it's probably only metastable against parting into those."]}}, {"defect": "a vacancy on the Cu site", "the added resistivity in the dilute limit, in µΩ·cm per at.%, as a mean over directions": {"r²SCAN": 3.98, "PBEsol": 3.83, "RPBE": 3.64, "LAK": 3.95}, "the methods' range, as % of their mean": 9, "that resistivity along each axis, in r²SCAN": {"a": 3.89, "c": 4.16}, "that resistivity from the small cell, in r²SCAN": {"relaxed": 4.01, "with the host's atoms left on their sites": 3.84}, "the relaxed defect, in r²SCAN": {"nearest atoms' distances from the empty site, Å (and those of their sites in the perfect crystal)": ["1 Al at 2.35 (2.45)", "3 Al at 2.35 (2.50)", "1 Al at 2.43 (2.55)", "3 Al at 2.51 (2.55)", "3 Cu at 2.86 (2.85)"], "largest move of a host atom, Å": 0.15, "swelling of the crystal at a fixed number of sites, Å³, from the stress": -5.8}, "search": {"starts": 1}}, {"defect": "Al on the Cu site", "the added resistivity in the dilute limit, in µΩ·cm per at.%, as a mean over directions": {"r²SCAN": 3.8, "PBEsol": 4.56, "RPBE": 4.3, "LAK": 3.77}, "the methods' range, as % of their mean": 19, "that resistivity along each axis, in r²SCAN": {"a": 3.33, "c": 4.73}, "that resistivity from the small cell, in r²SCAN": {"relaxed": 3.94, "with the host's atoms left on their sites": 6.99}, "the relaxed defect, in r²SCAN": {"nearest atoms' distances from it, Å (and those of their sites in the perfect crystal)": ["1 Al at 2.53 (2.47)", "3 Al at 2.60 (2.49)", "1 Al at 2.62 (2.52)", "3 Al at 2.66 (2.56)", "3 Cu at 2.80 (2.84)"], "largest move of a host atom, Å": 0.11, "swelling of the crystal at a fixed number of sites, Å³, from the stress": 9.6}, "search": {"starts": 1}}, {"defect": "Cu on the Al site 1a", "the added resistivity in the dilute limit, in µΩ·cm per at.%, as a mean over directions": {"r²SCAN": 4.61, "PBEsol": 3.93, "RPBE": 3.66, "LAK": 4.77}, "the methods' range, as % of their mean": 26, "that resistivity along each axis, in r²SCAN": {"a": 3.65, "c": 6.53}, "that resistivity from the small cell, in r²SCAN": {"relaxed": 4.78, "with the host's atoms left on their sites": 6.28}, "the relaxed defect, in r²SCAN": {"nearest atoms' distances from it, Å (and those of their sites in the perfect crystal)": ["6 Cu at 2.51 (2.50)", "6 Al at 2.88 (2.94)"], "largest move of a host atom, Å": 0.07, "swelling of the crystal at a fixed number of sites, Å³, from the stress": -3.7, "Bader charge, e": -0.16, "host atoms' median Bader charges, e": {"Cu": -2.27}}, "search": {"starts": 1}}, {"defect": "Cu on the Al site 2d", "the added resistivity in the dilute limit, in µΩ·cm per at.%, as a mean over directions": {"r²SCAN": 4.44, "PBEsol": 3.96, "RPBE": 3.8, "LAK": 4.47}, "the methods' range, as % of their mean": 16, "that resistivity along each axis, in r²SCAN": {"a": 4.01, "c": 5.31}, "that resistivity from the small cell, in r²SCAN": {"relaxed": 4.61, "with the host's atoms left on their sites": 5.5}, "the relaxed defect, in r²SCAN": {"nearest atoms' distances from it, Å (and those of their sites in the perfect crystal)": ["1 Cu at 2.52 (2.53)", "1 Cu at 2.53 (2.47)", "3 Cu at 2.62 (2.55)", "3 Al at 2.67 (2.81)", "3 Al at 2.83 (2.93)"], "largest move of a host atom, Å": 0.14, "swelling of the crystal at a fixed number of sites, Å³, from the stress": -4.4, "Bader charge, e": -0.32, "host atoms' median Bader charges, e": {"Cu": -2.28}}, "search": {"starts": 1}}], "off its composition": {"about": "The host's chemical potentials are those of dilute vacancies and antisites (and of any self-interstitials that were calculated) at a low temperature. An excess is held by the commonest of them, as long as that has under 2% of its sites at 400 °C. Near that limit, or near a switch, several defects share it. In our tests the given value was then up to 45% off at that limit, and up to severalfold or more at a switch. No second phase is allowed for, so a real compound may not get that far off its composition. In RPBE one defect would take over 2% of its sites at 400 °C even at the exact composition, so the dilute model is doubtful.", "energies of formation at the exact composition, eV": {"Al between the sites": {"r²SCAN": 1.42, "PBEsol": 1.3, "RPBE": 1.11}, "Cu between the sites": {"r²SCAN": 0.4, "PBEsol": 0.32, "RPBE": 0.31}, "a vacancy on the Al site 1a": {"r²SCAN": 0.57, "PBEsol": 0.62, "RPBE": 0.4}, "a vacancy on the Al site 2d": {"r²SCAN": 0.84, "PBEsol": 0.83, "RPBE": 0.67}, "a vacancy on the Cu site": {"r²SCAN": 0.3, "PBEsol": 0.25, "RPBE": 0.2}, "Al on the Cu site": {"r²SCAN": 1.44, "PBEsol": 1.4, "RPBE": 1.16}, "Cu on the Al site 1a": {"r²SCAN": 0.3, "PBEsol": 0.25, "RPBE": 0.2}, "Cu on the Al site 2d": {"r²SCAN": 0.34, "PBEsol": 0.25, "RPBE": 0.23}}, "an excess of Cu": {"is held by": {"r²SCAN": "Cu on the Al site 1a", "PBEsol": "Cu on the Al site 1a", "RPBE": "Cu on the Al site 1a"}, "added resistivity in the dilute limit, µΩ·cm for each at.% more Cu": {"r²SCAN": 4.61, "PBEsol": 3.93, "RPBE": 3.66}}, "an excess of Al": {"is held by": {"r²SCAN": "a vacancy on the Cu site", "PBEsol": "a vacancy on the Cu site", "RPBE": "a vacancy on the Cu site"}, "added resistivity in the dilute limit, µΩ·cm for each at.% more Al": {"r²SCAN": 6.63, "PBEsol": 6.38, "RPBE": 6.07}}}, "series": ["The resistivity of compounds for wiring that are off their composition", "The resistivity of self-interstitials in conductors for wiring", "The resistivity of vacancies in conductors for wiring", "The resistivity of antisites in conductors for wiring"], "structures, in r²SCAN": {"crystal": {"primitive vectors, Å": [[4.1021, 0.0, 0.0], [-2.051, 3.5525, 0.0], [0.0, 0.0, 4.9923]], "atoms, Å": ["Al 0 0 0", "Al 0 2.3683 1.7487", "Al 2.051 1.1842 3.2436", "Cu 0 2.3683 4.1957", "Cu 2.051 1.1842 0.7966"], "supercell, in primitive vectors": [[0, 0, 3], [2, 4, 1], [-2, 2, -1]]}, "Al between the sites": {"place in the crystal, Å": [0.0, 0.0, 2.496], "nearest atoms, from there": ["Al 0 0 0", "Al 0 2.522 -0.781", "Al 2.184 1.261 0.781", "Al 2.184 -1.261 -0.781", "Al -2.184 -1.261 -0.781", "Al 0 -2.522 0.781", "Al -2.184 1.261 0.781", "Al 0 0 -2.698", "Al 0 0 2.698", "Cu 0 2.326 1.657", "Cu 2.014 1.163 -1.657", "Cu 2.014 -1.163 1.657", "Cu -2.014 -1.163 1.657", "Cu 0 -2.326 -1.657", "Cu -2.014 1.163 -1.657", "Cu 2.063 1.191 3.314", "Cu 0 2.382 -3.314", "Cu 2.063 -1.191 -3.314", "Cu 0 -2.382 3.314", "Cu -2.063 -1.191 -3.314", "Cu -2.063 1.191 3.314"]}, "Cu between the sites": {"place in the crystal, Å": [0.0, 0.0, 2.496], "nearest atoms, from there": ["Cu 0 0 0", "Al 0 2.436 -0.77", "Al 2.11 1.218 0.77", "Al 2.11 -1.218 -0.77", "Al -2.11 -1.218 -0.77", "Al 0 -2.436 0.77", "Al -2.11 1.218 0.77", "Al 0 0 -2.583", "Al 0 0 2.583", "Cu 0 2.362 1.687", "Cu 2.046 1.181 -1.687", "Cu 2.046 -1.181 1.687", "Cu -2.046 -1.181 1.687", "Cu 0 -2.362 -1.687", "Cu -2.046 1.181 -1.687", "Cu 2.06 1.189 3.312", "Cu 0 2.379 -3.312", "Cu 2.06 -1.189 -3.312", "Cu 0 -2.379 3.312", "Cu -2.06 -1.189 -3.312", "Cu -2.06 1.189 3.312", "Al 4.099 2.367 -0.751", "Al 0 4.733 0.751", "Al -4.099 -2.367 0.751", "Al 4.099 -2.367 0.751", "Al 0 -4.733 -0.751", "Al -4.099 2.367 -0.751"]}, "a vacancy on the Al site 1a": {"place in the crystal, Å": [0.0, 0.0, 0.0], "nearest atoms, from there": ["Cu 2.012 1.162 0.754", "Cu 0 2.324 -0.754", "Cu 2.012 -1.162 -0.754", "Cu 0 -2.324 0.754", "Cu -2.012 -1.162 -0.754", "Cu -2.012 1.162 0.754", "Al 0 2.341 1.73", "Al 2.027 1.17 -1.73", "Al 2.027 -1.17 1.73", "Al -2.027 -1.17 1.73", "Al 0 -2.341 -1.73", "Al -2.027 1.17 -1.73", "Al 2.038 1.177 3.218", "Al 0 2.353 -3.218", "Al 2.038 -1.177 -3.218", "Al 0 -2.353 3.218", "Al -2.038 -1.177 -3.218", "Al -2.038 1.177 3.218", "Al 4.074 0 0", "Al 2.037 3.528 0", "Al -2.037 3.528 0", "Al 2.037 -3.528 0", "Al -2.037 -3.528 0", "Al -4.074 0 0"]}, "a vacancy on the Al site 2d": {"place in the crystal, Å": [0.0, 2.368, 1.749], "nearest atoms, from there": ["Cu 0 0 -2.451", "Cu 0 0 2.559", "Al 1.904 -1.099 1.427", "Cu 2.094 -1.209 -1.01", "Al 0 2.198 1.427", "Cu 0 2.418 -1.01", "Al -1.904 -1.099 1.427", "Cu -2.094 -1.209 -1.01", "Al 2.018 1.165 -1.647", "Al 0 -2.33 -1.647", "Al -2.018 1.165 -1.647", "Al 2.044 1.18 3.211", "Al 0 -2.36 3.211", "Al -2.044 1.18 3.211", "Al 4.073 -0.015 0.005", "Al 2.023 3.535 0.005", "Al -2.023 3.535 0.005", "Al 2.05 -3.52 0.005", "Al -2.05 -3.52 0.005", "Al -4.073 -0.015 0.005", "Al 2.026 -1.17 -3.486", "Al 0 2.339 -3.486", "Al -2.026 -1.17 -3.486", "Cu 2.056 -1.187 4.029", "Cu 0 2.374 4.029", "Cu -2.056 -1.187 4.029"]}, "a vacancy on the Cu site": {"place in the crystal, Å": [0.0, 2.368, 4.196], "nearest atoms, from there": ["Al 0 0 -2.349", "Al 1.939 1.12 0.724", "Al 0 -2.239 0.724", "Al -1.939 1.12 0.724", "Al 0 0 2.434", "Al 2.013 -1.162 -0.948", "Al 0 2.324 -0.948", "Al -2.013 -1.162 -0.948", "Cu 2.068 -1.194 1.583", "Cu 0 2.388 1.583", "Cu -2.068 -1.194 1.583", "Cu 4.07 0.004 0.006", "Cu 2.039 3.523 0.006", "Cu -2.039 3.523 0.006", "Cu 2.031 -3.527 0.006", "Cu -2.031 -3.527 0.006", "Cu -4.07 0.004 0.006", "Cu 2.042 -1.179 -3.398", "Cu 0 2.358 -3.398", "Cu -2.042 -1.179 -3.398", "Al 2.048 -1.182 4.031", "Al 0 2.365 4.031", "Al -2.048 -1.182 4.031"]}, "Al on the Cu site": {"place in the crystal, Å": [0.0, 2.368, 4.196], "nearest atoms, from there": ["Al 0 0 0.025", "Al 0 0 -2.509", "Al 2.128 1.229 0.868", "Al 0 -2.457 0.868", "Al -2.128 1.229 0.868", "Al 0 0 2.648", "Al 2.128 -1.229 -0.988", "Al 0 2.458 -0.988", "Al -2.128 -1.229 -0.988", "Cu 2.016 -1.164 1.586", "Cu 0 2.328 1.586", "Cu -2.016 -1.164 1.586", "Cu 4.111 -0.003 -0.007", "Cu 2.053 3.562 -0.007", "Cu -2.053 3.562 -0.007", "Cu 2.058 -3.559 -0.007", "Cu -2.058 -3.559 -0.007", "Cu -4.111 -0.003 -0.007", "Cu 2.056 -1.187 -3.414", "Cu 0 2.374 -3.414", "Cu -2.056 -1.187 -3.414", "Al 2.069 -1.194 4.05", "Al 0 2.389 4.05", "Al -2.069 -1.194 4.05"]}, "Cu on the Al site 1a": {"place in the crystal, Å": [0.0, 0.0, 0.0], "nearest atoms, from there": ["Cu 0 0 0", "Cu 2.064 1.192 0.787", "Cu 0 2.383 -0.787", "Cu 2.064 -1.192 -0.787", "Cu 0 -2.383 0.787", "Cu -2.064 -1.192 -0.787", "Cu -2.064 1.192 0.787", "Al 0 2.31 1.719", "Al 2 1.155 -1.719", "Al 2 -1.155 1.719", "Al -2 -1.155 1.719", "Al 0 -2.31 -1.719", "Al -2 1.155 -1.719", "Al 2.055 1.187 3.236", "Al 0 2.373 -3.236", "Al 2.055 -1.187 -3.236", "Al 0 -2.373 3.236", "Al -2.055 -1.187 -3.236", "Al -2.055 1.187 3.236", "Al 4.098 0 0", "Al 2.049 3.549 0", "Al -2.049 3.549 0", "Al 2.049 -3.549 0", "Al -2.049 -3.549 0", "Al -4.098 0 0"]}, "Cu on the Al site 2d": {"place in the crystal, Å": [0.0, 2.368, 1.749], "nearest atoms, from there": ["Cu 0 0 -0.02", "Cu 0 0 2.512", "Cu 0 0 -2.541", "Cu 2.103 -1.214 -0.995", "Cu 0 2.428 -0.995", "Cu -2.103 -1.214 -0.995", "Al 1.943 -1.122 1.431", "Al 0 2.244 1.431", "Al -1.943 -1.122 1.431", "Al 2.004 1.157 -1.64", "Al 0 -2.314 -1.64", "Al -2.004 1.157 -1.64", "Al 2.056 1.187 3.243", "Al 0 -2.374 3.243", "Al -2.056 1.187 3.243", "Al 4.107 -0.019 0.003", "Al 2.036 3.566 0.003", "Al -2.036 3.566 0.003", "Al 2.07 -3.547 0.003", "Al -2.07 -3.547 0.003", "Al -4.107 -0.019 0.003", "Al 2.035 -1.175 -3.503", "Al 0 2.35 -3.503", "Al -2.035 -1.175 -3.503", "Cu 2.055 -1.186 4.008", "Cu 0 2.372 4.008", "Cu -2.055 -1.186 4.008"]}}, "run_times": ["r²SCAN relaxation of the perfect crystal (5 atoms): 18 s on 8 vCPUs (AMD EPYC).", "r²SCAN relaxations from several starts, without symmetry, in the DFT code, 8 runs (89 to 91 atoms): 560 to 840 s each on 16 vCPUs (AMD EPYC).", "r²SCAN search for lower electronic states in the DFT code, 8 runs (89 to 91 atoms): 367 to 525 s each on 16 vCPUs (AMD EPYC).", "PBEsol stresses of the perfect crystal, for its volume, in the DFT code (5 atoms): 31 s on 8 vCPUs (AMD EPYC).", "PBEsol search for lower electronic states in the DFT code, 8 runs (89 to 91 atoms): 173 to 218 s each on 16 vCPUs (AMD EPYC).", "RPBE stresses of the perfect crystal, for its volume, in the DFT code (5 atoms): 31 s on 8 vCPUs (AMD EPYC).", "RPBE search for lower electronic states in the DFT code, 8 runs (89 to 91 atoms): 183 to 261 s each on 16 vCPUs (AMD EPYC).", "r²SCAN relaxation, 8 runs (179 to 181 atoms): 70 to 183 s each on 16 vCPUs (AMD EPYC).", "r²SCAN residual resistivity in the DFT code, 22 runs (89 to 181 atoms): 74 to 339 s each on 16 vCPUs (AMD EPYC).", "PBEsol residual resistivity in the DFT code, 8 runs (179 to 181 atoms): 134 to 392 s each on 16 vCPUs (AMD EPYC, Intel Xeon).", "RPBE residual resistivity in the DFT code, 8 runs (179 to 181 atoms): 157 to 251 s each on 16 vCPUs (AMD EPYC).", "LAK stresses of the perfect crystal, for its volume, in the DFT code (5 atoms): 39 s on 8 vCPUs (AMD EPYC).", "LAK residual resistivity in the DFT code, 8 runs (179 to 181 atoms): 224 to 385 s each on 16 vCPUs (AMD EPYC).", "r²SCAN single point on the perfect supercell in the DFT code, 2 runs (90 to 180 atoms): 28 to 33 s each on 16 vCPUs (AMD EPYC).", "PBEsol single point on the perfect supercell in the DFT code (180 atoms): 27 s on 16 vCPUs (AMD EPYC).", "RPBE single point on the perfect supercell in the DFT code (180 atoms): 31 s on 16 vCPUs (AMD EPYC).", "r²SCAN stresses of the perfect crystal, for its volume, in the DFT code (5 atoms): 45 s on 8 vCPUs (AMD EPYC)."]}